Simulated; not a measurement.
{"formula": "Li3MnZr2Se6", "space_group": "C2/m", "property": "band gap", "method": {"name": "HSE06, without phonons or spin–orbit coupling", "program": "dft", "known_error": "In our tests HSE06 left no gap in two magnets that are measured to have one of about 1 eV or more."}, "notes": ["The calculation keeps the crystal's symmetry, so it could miss a gap that needs orbitals or charges to order, or atoms to pair.", "The remaining notes are on the crystal's structure and ground state.", "Without a U, r²SCAN can turn an insulating sulfide or selenide with moments into a metal, as r²SCAN did GaV₄S₈ in our tests, though most such metals had no gap in HSE06 either.", "r²SCAN can give a metal moments that are too large, or that the real one lacks, and can choose the wrong order."], "structure": {"cell": {"a": 6.628, "b": 11.468, "c": 6.826, "beta": 108.89}, "sites": [["Li", "2a", 0, 0, 0], ["Li", "4g", 0, 0.3312, 0], ["Mn", "2d", 0, 0.5, 0.5], ["Zr", "4h", 0, 0.1656, 0.5], ["Se", "4i", 0.2486, 0, 0.7464], ["Se", "8j", 0.2483, 0.3331, 0.7442]], "relaxed_in": "r²SCAN", "starting_structure": "a calculated one from the Alexandria database"}, "values": {"band_gap_eV": 0.0}, "ground_state": {"method": "r²SCAN", "program": "dft", "energy_above_hull_meV_per_atom": 25, "band_gap_eV": 0.0, "magnetic_order": "antiferromagnetic"}, "notes_on_the_results": {"notes": ["The remaining notes are on the crystal's structure and ground state.", "The ground state's Fermi level lies about 0.5 eV above a gap of about 0.7 eV, with 2 electrons between them for every 24 atoms."]}, "run_times": {"this_property": ["HSE06 single point with band energies, 2 runs (24 atoms, 32 k-points, bands at 9 k-points, spin-polarised): 76 s to 2.6 min each on 32 vCPUs (Intel Xeon).", "PBEsol+U single point, 2 runs (24 atoms, 9 k-points, spin-polarised): 16 to 17 s each on 4 vCPUs (Intel Xeon).", "PBEsol+U search for the lowest filling of the orbitals (24 atoms, 9 k-points, spin-polarised, light settings): 51 s on 4 vCPUs (Intel Xeon).", "Together these used 2.2 vCPU-hours."]}}